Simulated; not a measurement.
{"property": "how strain changes a hop's barrier", "host": "germanium", "formula": "Ge", "defect": "an interstitial He", "symbol": "He_i", "method": "Plane-wave PAW DFT, in a supercell of 256 sites with one k-point away from Γ, Gaussian smearing of 0.01 eV and no symmetry, at 0 K and without vibrations, dispersion or spin–orbit coupling. The starts are the lowest form and the highest saddle of the lowest path for long-range travel that a search with elastic bands had found in r²SCAN, without strain and with an older build. r²SCAN relaxed the atoms to 0.005 eV/Å without strain, and to 0.01 at each strain of the series. The saddle, to twice those forces, came from a minimum-mode search that tested its curvature and order once but not its ends, and was mostly followed by relaxations across that mode and our own Newton steps along it. HSE06 and PBEsol each moved the atoms again, without strain. Each method has its own lattice and elastic constants, and its cutoff's middle is 450 eV in r²SCAN, 390 eV in HSE06 and 390 eV in PBEsol. Each relaxed cell was searched for lower electronic states. A strained one starts from the unstrained structure and magnetic order, so another form may come lower under strain. Dipoles come from the stress less the perfect supercell's, averaged over the defect's own symmetry.", "known_error": "This kind missed its check against measurements. The main methods missed five measured migration volumes, all small, by 93% of their mean size on average. Only one was in a host with a gap, germanium, where r²SCAN has the right sign but over twice the size. No saddle's anisotropy was checked. A migration volume can depend on the supercell's size, mostly in oxides and Ge. In r²SCAN a larger supercell changed 13 of 77 migration volumes by over 10% and 0.5 Å³, with a median of 19% among those. Ten of them were among the 32 in oxides, and two among the five in Ge.", "definitions": "Strain and stress are positive in tension. The conventional cell's a lies along x and its b in the plane of x and y, and tensors are listed as xx, yy, zz, yz, xz and xy. The elastic dipole is minus the formation energy's slope in the strain, with the atoms' chemical potentials fixed. The relaxation volume is that energy's slope in the pressure, where 1 Å³ is 6.24 meV/GPa. It's the crystal's change of volume at a fixed number of sites. An atom's listed neighbours are only its nearest, and may leave out bonds that are over about a tenth longer. Germanium's gap and conduction edge are taken at L, as in the real crystal, though a method can put Γ lower. The barrier is the saddle's energy over the lowest form's, which needn't lie beside it, and leaves out the defect's formation. The migration dipole is the saddle's less the mean over the lowest form's orientations, and a positive migration volume means that pressure raises the barrier. Under biaxial strain the crystal is a film on the named plane with a free face, and under uniaxial stress a bar along the named direction with free sides, both by linear elasticity. Slopes are for the printed orientation under each equivalent plane or direction. The series takes at each sign the one that lowers the energy most, as if the defect could turn, and does so for the form and the saddle separately, so it gives the easiest copy of this hop, which needn't be enough for long-range travel. The barrier's slopes hold only while a strain splits the lowest form's orientations by less than kT.", "notes": ["In this host relaxation volumes, and the slopes that follow from them, depend on the supercell's size. In r²SCAN a larger supercell changed 9 of 13 tested states' relaxation volumes in this host by 12 to 36%.", "This charge needn't be the stable one at a given Fermi level."], "host_crystal": {"space_group": "Fd-3m", "a_b_c_Å": {"r²SCAN": [5.676, 5.676, 5.676], "HSE06": [5.686, 5.686, 5.686], "PBEsol": [5.676, 5.676, 5.676]}, "volume_per_atom_Å3": {"r²SCAN": 22.86, "HSE06": 22.98, "PBEsol": 22.85}, "bulk_modulus_GPa": {"r²SCAN": 72, "HSE06": 72, "PBEsol": 68}, "elastic_constants_in_r²SCAN_GPa": {"C11": 127, "C12": 44, "C44": 67}, "band_gap_eV": {"r²SCAN": 0.43, "HSE06": 0.74, "PBEsol": 0.09}, "gap_under_pressure_meV_per_GPa": {"r²SCAN": 46.5, "HSE06": 50.6, "PBEsol": 44.1}}, "lowest_form": {"charge": 0, "net_spin_μB": 0, "structure_in_r²SCAN": {"point_group_within_0.04_Å": "-43m", "in_words": "One He lies between the sites, with 4 Ge at 2.51 Å and 6 Ge at 2.85 Å.", "nearest_atoms_Å": ["He 0.00 0.00 0.00", "Ge -1.45 -1.45 1.45", "Ge 1.45 1.45 1.45", "Ge 1.45 -1.45 -1.45", "Ge -1.45 1.45 -1.45", "Ge 0.00 0.00 -2.85", "Ge 0.00 -2.85 0.00", "Ge 2.85 0.00 0.00", "Ge -2.85 0.00 0.00", "Ge 0.00 2.85 0.00", "Ge 0.00 0.00 2.85"]}, "Bader_charges_and_volumes_in_r²SCAN": "He -0.08 e and 6.0 Å³", "elastic_dipole_eV": {"r²SCAN": [2.1, 2.1, 2.1, 0.0, 0.0, 0.0], "HSE06": [2.0, 2.0, 2.0, 0.0, 0.0, 0.0], "PBEsol": [1.9, 1.9, 1.9, 0.0, 0.0, 0.0]}, "relaxation_volume_Å3": {"r²SCAN": 4.8, "HSE06": 4.5, "PBEsol": 4.4}}, "saddle": {"charge": 0, "net_spin_μB": 0, "structure_in_r²SCAN": {"point_group_within_0.04_Å": "-3m", "in_words": "One He lies between the sites, with 6 Ge at 2.43 Å.", "nearest_atoms_Å": ["He 0.00 0.00 0.00", "Ge 0.75 -0.75 2.18", "Ge -0.75 -2.18 0.75", "Ge 0.75 2.18 -0.75", "Ge -0.75 0.75 -2.18", "Ge 2.18 0.75 0.75", "Ge -2.18 -0.75 -0.75"]}, "Bader_charges_and_volumes_in_r²SCAN": "He -0.08 e and 6.0 Å³", "elastic_dipole_eV": {"r²SCAN": [3.3, 3.3, 3.3, -1.7, 1.7, 1.7], "HSE06": [3.2, 3.2, 3.2, -1.6, 1.6, 1.6], "PBEsol": [3.0, 3.0, 3.0, -1.5, 1.5, 1.5]}, "relaxation_volume_Å3": {"r²SCAN": 7.4, "HSE06": 7.1, "PBEsol": 7.0}}, "hop": {"largest_moves_between_its_ends": "He by (1.4, -1.4, -1.4) Å", "barrier_eV": {"r²SCAN": 0.62, "HSE06": 0.6, "PBEsol": 0.55}, "migration_dipole_eV": {"r²SCAN": [1.2, 1.2, 1.2, -1.7, 1.7, 1.7], "HSE06": [1.2, 1.2, 1.2, -1.6, 1.6, 1.6], "PBEsol": [1.1, 1.1, 1.1, -1.5, 1.5, 1.5]}, "migration_volume_Å3": {"r²SCAN": 2.6, "HSE06": 2.6, "PBEsol": 2.6}, "slopes_of_the_barrier": {"meV_per_%_of_biaxial_strain": {"(0 0 1), (0 1 0), (1 0 0)": {"r²SCAN": -15, "HSE06": -15, "PBEsol": -13}}, "meV_per_%_of_strain_under_uniaxial_stress": {"[1 1 0], [1 0 1], [0 1 -1]": {"r²SCAN": -25, "HSE06": -24, "PBEsol": -22}, "[1 -1 0], [1 0 -1], [0 1 1]": {"r²SCAN": 10, "HSE06": 9, "PBEsol": 10}}}, "classical_rates_with_an_assumed_prefactor_of_1e13_per_s": {"at_400_°C": {"log10_of_hops_per_s": {"r²SCAN": 8.4, "HSE06": 8.5, "PBEsol": 8.9}, "factor_at_1_GPa_of_pressure": {"r²SCAN": 0.75, "HSE06": 0.76, "PBEsol": 0.75}, "range_of_the_methods_in_decades": 0.5}}}, "agreement_of_the_methods": "Each of the defect's volumes and slopes has 3 methods. Of the 6 that aren't close to zero, they agree on every sign, and their range is a median 7% of the largest size.", "series_in_r²SCAN": {"hydrostatic_pressure": {"volume_change_%": [-1.5, 0.0, 1.5], "pressure_GPa": [1.12, 0.0, -1.04], "lowest_form": {"change_in_formation_energy_meV": [32, 0, -31], "mean_distance_from_He_to_its_4_nearest_Ge_Å": [2.495, 2.507, 2.52]}, "saddle": {"change_in_formation_energy_meV": [50, 0, -49], "mean_distance_from_He_to_its_6_nearest_Ge_Å": [2.414, 2.426, 2.438]}, "barrier_eV": [0.636, 0.618, 0.6]}, "biaxial_strain_on_(0 0 1)_unless_another_is_named": {"strain_%": [-2.0, -1.0, 0.0, 1.0, 2.0], "stress_GPa": [-3.03, -1.46, 0.0, 1.35, 2.52], "volume_change_per_unit_strain": 1.3, "lowest_form": {"change_in_formation_energy_meV": [61, 29, 0, -26, -50], "mean_distance_from_He_to_its_4_nearest_Ge_Å": [2.487, 2.497, 2.507, 2.518, 2.528]}, "saddle": {"change_in_formation_energy_meV": [89, 44, 0, -42, -83], "mean_distance_from_He_to_its_6_nearest_Ge_Å": [2.406, 2.416, 2.426, 2.437, 2.447]}, "barrier_eV": [0.645, 0.632, 0.618, 0.602, 0.584]}, "uniaxial_stress_along_[1 1 0]_unless_another_is_named": {"strain_%": [-1.0, 0.0, 1.0], "stress_GPa": [-1.42, 0.0, 1.34], "volume_change_per_unit_strain": 0.64, "lowest_form": {"change_in_formation_energy_meV": [14, 0, -13], "mean_distance_from_He_to_its_4_nearest_Ge_Å": [2.502, 2.507, 2.512]}, "saddle": {"direction": ["[1 -1 0]", null, "[1 1 0]"], "change_in_formation_energy_meV": [3, 0, -38], "mean_distance_from_He_to_its_6_nearest_Ge_Å": [2.424, 2.426, 2.434]}, "barrier_eV": [0.607, 0.618, 0.593]}}, "run_times": ["r²SCAN relaxation and search for lower states of the perfect supercell, in the DFT code (256 atoms): 252 s on 32 vCPUs (AMD EPYC).", "r²SCAN relaxation and search for lower states, in the DFT code (257 atoms): 308 s on 32 vCPUs (Intel Xeon).", "r²SCAN relaxations and searches for lower states under strain of the perfect supercell, in the DFT code, 4 runs (256 atoms): 372 to 753 s each on 32 vCPUs (AMD EPYC).", "r²SCAN relaxations and searches for lower states under strain, in the DFT code (257 atoms): 2,337 s on 32 vCPUs (Intel Xeon).", "r²SCAN saddle search and search for lower states, in the DFT code (257 atoms): 821 s on 32 vCPUs (AMD EPYC).", "r²SCAN saddle searches and searches for lower states under strain, in the DFT code (257 atoms): 2,226 s on 32 vCPUs (Intel Xeon).", "HSE06 relaxation and search for lower states of the perfect supercell, in the DFT code (256 atoms): 84 s on one H200.", "HSE06 relaxation and search for lower states, in the DFT code (257 atoms): 79 s on one H200.", "HSE06 saddle search and search for lower states, in the DFT code (257 atoms): 79 s on one H200.", "PBEsol relaxation and search for lower states of the perfect supercell, in the DFT code (256 atoms): 150 s on 32 vCPUs (AMD EPYC).", "PBEsol relaxation and search for lower states, in the DFT code (257 atoms): 296 s on 32 vCPUs (Intel Xeon).", "PBEsol saddle search and search for lower states, in the DFT code (257 atoms): 177 s on 32 vCPUs (AMD EPYC)."]}